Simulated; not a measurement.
{"material": "amorphous SiO₂/largely crystalline HfO₂ with an oxide layer of 75% Be and 25% Sr", "family": "dipole layers between amorphous silica and largely crystalline hafnia", "design": {"dopant": "Be", "codopant": "Sr", "share": 25}, "added_cations_1e14_per_cm2": {"Be": 5.44, "Sr": 1.81}, "method": "Learned potentials made this structure. NEP89 quenched the two films, and PET-MAD relaxed them, and then, with every mass set to 25 u, melted the middle of the stack at 5000 K, held it at 3200 K for 4.5 ps, cooled it to 1400 K in 9 ps and then to 100 K, and relaxed it. r²SCAN at 500 eV (PAW, Γ point, dipole correction) then relaxed it for up to 12 steps, towards 0.12 eV/Å. Atoms tagged 0 stayed where the potentials put them, and those tagged 2 moved as one body. The undoped stacks' and crystalline oxides' values were calculated beforehand in the DFT code, with the same PAW files. A threshold shift is the vacuum step of a blank, which is the same stack with a layer of HfO₂, less this stack's.", "check_against_measurements": "This method missed its check: for six elements, differences between mean shifts were 0.32 V off, where 0.25 was allowed and predicting no change gives 0.44. That supports a large change's direction, and not its size. The other quantities are unchecked. No measured shift was compared for Be. Measured with Sr alone, in other stacks: the most negative of five caps of unknown dose (Kirsch et al., Applied Physics Letters, 2008), whose shifts were 0.25 to 0.6 V in size (Sivasubramani et al., VLSI Symposium 2007).", "limits": "There is no silicon channel, gate metal or fixed charge, and the layer was put at the interface by hand. The potentials have no explicit long-range electrostatics. PET-MAD's energies favour large dipoles more than r²SCAN's do, so it probably exaggerates differences between layers. The slab's free faces can set its gap. The melt's height is fixed by an assumed volume for each oxide, which the added thickness mostly repeats.", "note": "This is one small glass. Its step scatters from glass to glass by 0.6 to 1.2 V, depending on the layer, so only the mean of many is a prediction. A state's shares are as the DFT code divides it among the atoms, and another division would give other shares.", "zero_of_the_shifts": "The blank only adds HfO₂ to HfO₂, which should shift nothing, yet its vacuum step lies 0.26 ± 0.05 V from that of the stack with no layer, for an unknown cause. So the zero of these shifts is unsure by about that much, and those from the blank were mostly more negative than the measured ones.", "threshold_shift_of_all_cells_V": {"mean": -0.321, "standard_error": 0.072, "cells": 128, "mean_from_the_stack_with_no_layer": -0.056}, "r2SCAN": {"vacuum_step_hafnia_less_silica_eV": -1.947, "slab_gap_eV": 3.806, "highest_filled_state_shares": {"Si": 0.02, "O": 0.95, "Hf": 0.01, "Be": 0.02, "Sr": 0.0}, "lowest_empty_state_shares": {"Si": 0.0, "O": 0.4, "Hf": 0.6, "Be": 0.0, "Sr": 0.0}, "threshold_shift_V": 1.326, "largest_force_left_eV_per_angstrom": 0.025, "dopants": {"Be": {"effective_coordination_number": 3.27, "oxygen_bond_angstrom": 1.589, "share_of_its_oxygens_on_Si": 0.41, "share_of_its_oxygens_on_Hf": 0.65}, "Sr": {"effective_coordination_number": 5.34, "oxygen_bond_angstrom": 2.614, "share_of_its_oxygens_on_Si": 0.6, "share_of_its_oxygens_on_Hf": 0.4}}, "Si_O_Si_bridges": 42, "oxygens_on_one_Si": 12, "O_O_bonds": 0}, "structure_from_the_learned_potentials": {"cell_angstrom": [10.5, 10.5, 28.0], "elements": "Si O O Si Si O O O O Si O O O Si O Si O Si O O O O Si O Si Si Si Si O O Si O O O Si Si Si Si O O O O Si O O O Si O O O O O O O O Si O O O O O O O O O Si O Si O Si O Si O O O Hf O O Hf O Hf Hf Hf O O Hf Hf O Hf O O O Hf O Hf O O O O O Hf Hf O O Hf O Hf O O O O O O Hf Hf O O Hf O O O O O Hf O Hf O O O Hf O Hf O O O Hf Hf O O Hf O O O O O Be Be Sr O O Be O O Be O Sr O O Be Be", "tags": "0111101011101010110111000111001100110100100001010011111111011110001000012122112121212112222112111121222122111121111221221211222222122112121121211111111111111111", "positions_angstrom": [[6.169, 8.598, 8.49], [1.898, 10.342, 10.774], [9.498, 3.103, 9.753], [0.23, 10.019, 10.724], [5.984, 4.668, 11.501], [3.147, 6.063, 6.731], [2.742, 2.175, 11.624], [7.966, 6.501, 5.987], [5.356, 8.333, 9.834], [9.758, 6.603, 11.689], [0.099, 2.13, 14.577], [3.481, 0.656, 8.15], [6.12, 4.967, 13.102], [1.668, 5.991, 7.421], [5.416, 8.184, 12.502], [1.436, 3.488, 6.122], [2.245, 3.047, 16.07], [3.837, 10.485, 14.398], [7.749, 8.847, 8.681], [4.16, 4.183, 14.643], [4.607, 0.818, 10.282], [0.833, 6.923, 11.374], [9.06, 3.06, 6.467], [9.16, 4.525, 7.112], [2.323, 1.757, 8.338], [8.871, 3.634, 11.158], [3.156, 3.458, 10.727], [2.103, 6.367, 10.513], [2.502, 4.258, 5.109], [5.231, 5.897, 5.331], [9.038, 8.043, 9.284], [7.272, 3.851, 10.983], [0.892, 1.212, 8.86], [1.892, 6.64, 8.901], [5.014, 7.468, 11.15], [9.217, 2.741, 14.077], [6.396, 6.218, 6.475], [5.373, 5.27, 14.496], [6.425, 4.864, 7.412], [9.197, 1.808, 7.501], [9.445, 6.961, 13.211], [5.918, 7.503, 7.33], [6.14, 3.351, 6.835], [2.119, 2.193, 6.786], [5.834, 2.175, 7.904], [2.976, 2.976, 9.184], [3.899, 4.96, 5.758], [5.859, 6.105, 10.821], [10.445, 3.09, 5.527], [4.702, 3.563, 6.086], [3.984, 5.734, 17.177], [3.655, 10.466, 12.759], [9.587, 5.032, 11.435], [7.972, 1.792, 14.615], [2.233, 4.778, 10.863], [3.259, 0.634, 11.316], [4.679, 3.813, 11.114], [9.542, 0.624, 10.182], [7.493, 2.953, 5.952], [4.596, 3.095, 16.985], [8.712, 7.433, 10.76], [10.407, 8.897, 9.513], [9.019, 4.228, 14.695], [9.209, 6.753, 8.319], [0.376, 6.528, 6.5], [5.028, 0.92, 8.569], [10.275, 9.617, 12.21], [9.854, 1.72, 8.983], [5.696, 10.062, 8.069], [9.309, 6.097, 6.87], [1.32, 4.409, 7.481], [3.774, 2.901, 15.548], [7.415, 10.118, 21.074], [0.544, 8.78, 17.198], [2.161, 2.383, 22.839], [5.665, 3.754, 21.364], [5.572, 6.259, 19.047], [1.987, 6.256, 15.794], [3.917, 6.338, 22.467], [2.182, 8.776, 19.2], [2.165, 3.753, 21.366], [5.614, 9.951, 17.422], [9.164, 9.004, 21.367], [0.456, 0.884, 16.974], [5.668, 5.192, 22.89], [7.523, 2.05, 18.8], [0.528, 7.502, 18.772], [7.413, 7.592, 20.882], [0.417, 6.339, 22.467], [0.412, 7.591, 20.882], [9.165, 7.634, 22.84], [5.678, 8.79, 19.181], [2.245, 10.056, 17.367], [5.666, 10.442, 22.889], [1.756, 4.911, 17.296], [4.13, 1.569, 14.745], [7.151, 7.857, 14.385], [9.203, 0.864, 18.863], [2.162, 7.632, 22.842], [5.705, 3.464, 19.235], [2.164, 9.003, 21.368], [7.416, 6.339, 22.466], [3.91, 7.591, 20.883], [9.047, 9.397, 15.415], [0.415, 1.09, 22.464], [0.415, 10.117, 21.076], [0.358, 2.213, 18.727], [2.162, 3.518, 19.009], [2.492, 9.978, 15.219], [6.411, 5.113, 15.718], [0.411, 2.341, 20.88], [2.14, 6.238, 18.876], [8.846, 6.737, 15.718], [8.947, 4.906, 16.572], [7.275, 7.43, 18.813], [9.165, 10.442, 22.89], [3.908, 2.341, 20.881], [5.805, 4.755, 17.633], [0.416, 4.868, 21.077], [2.166, 10.441, 22.891], [3.969, 0.638, 17.214], [5.662, 2.384, 22.835], [10.457, 5.878, 17.72], [3.859, 7.297, 18.759], [2.168, 5.191, 22.891], [3.915, 1.09, 22.465], [9.162, 2.384, 22.836], [3.915, 4.867, 21.076], [5.662, 7.634, 22.838], [9.165, 3.755, 21.364], [4.613, 6.725, 14.67], [7.416, 1.09, 22.463], [3.914, 10.117, 21.077], [2.146, 0.987, 18.881], [7.386, 0.666, 17.001], [5.664, 9.005, 21.366], [3.953, 2.046, 18.733], [7.41, 2.343, 20.879], [0.103, 3.483, 17.031], [9.336, 10.002, 17.263], [9.166, 5.192, 22.89], [9.145, 8.499, 19.057], [7.416, 4.87, 21.074], [5.722, 0.926, 18.926], [9.11, 2.662, 12.436], [7.535, 1.921, 16.05], [7.98, 8.152, 15.714], [8.089, 10.022, 13.209], [7.24, 8.546, 17.117], [7.548, 3.174, 17.061], [5.579, 8.123, 14.071], [7.686, 5.662, 18.009], [3.41, 7.119, 11.075], [8.334, 6.826, 14.236], [3.91, 8.608, 17.263], [0.723, 8.263, 14.398], [5.144, 9.603, 14.885], [9.16, 3.371, 19.3], [0.739, 2.344, 15.921], [3.507, 6.435, 15.785]]}, "structure_after_r2SCAN": {"cell_angstrom": [10.5, 10.5, 28.0], "elements": "Si O O Si Si O O O O Si O O O Si O Si O Si O O O O Si O Si Si Si Si O O Si O O O Si Si Si Si O O O O Si O O O Si O O O O O O O O Si O O O O O O O O O Si O Si O Si O Si O O O Hf O O Hf O Hf Hf Hf O O Hf Hf O Hf O O O Hf O Hf O O O O O Hf Hf O O Hf O Hf O O O O O O Hf Hf O O Hf O O O O O Hf O Hf O O O Hf O Hf O O O Hf Hf O O Hf O O O O O Be Be Sr O O Be O O Be O Sr O O Be Be", "tags": "0111101011101010110111000111001100110100100001010011111111011110001000012122112121212112222112111121222122111121111221221211222222122112121121211111111111111111", "positions_angstrom": [[6.169, 8.598, 8.49], [1.936, 10.332, 10.68], [9.589, 3.154, 9.636], [0.271, 10.024, 10.632], [6.023, 4.642, 11.285], [3.147, 6.063, 6.731], [2.78, 2.13, 11.61], [7.966, 6.501, 5.987], [5.303, 8.368, 9.797], [9.782, 6.617, 11.597], [0.192, 2.022, 14.264], [3.481, 0.656, 8.15], [6.293, 4.968, 12.862], [1.668, 5.991, 7.421], [5.54, 8.118, 12.372], [1.436, 3.488, 6.122], [2.377, 2.926, 15.721], [3.977, 10.375, 14.192], [7.749, 8.847, 8.681], [4.317, 4.07, 14.321], [4.66, 0.84, 10.25], [0.861, 6.929, 11.328], [9.06, 3.06, 6.467], [9.16, 4.525, 7.112], [2.323, 1.757, 8.338], [8.871, 3.676, 10.976], [3.162, 3.432, 10.72], [2.126, 6.339, 10.494], [2.502, 4.258, 5.109], [5.231, 5.897, 5.331], [9.06, 8.071, 9.238], [7.279, 3.825, 10.705], [0.892, 1.212, 8.86], [1.892, 6.64, 8.901], [5.027, 7.42, 11.054], [9.292, 2.64, 13.822], [6.396, 6.218, 6.475], [5.498, 5.193, 14.241], [6.425, 4.864, 7.412], [9.197, 1.808, 7.501], [9.518, 6.883, 13.132], [5.918, 7.503, 7.33], [6.14, 3.351, 6.835], [2.119, 2.193, 6.786], [5.834, 2.175, 7.904], [2.969, 2.976, 9.179], [3.899, 4.96, 5.758], [5.831, 6.07, 10.595], [10.445, 3.09, 5.527], [4.702, 3.563, 6.086], [4.094, 5.589, 16.883], [3.75, 10.318, 12.577], [9.538, 5.09, 11.24], [8.055, 1.67, 14.324], [2.247, 4.758, 10.878], [3.294, 0.605, 11.228], [4.696, 3.776, 11.056], [9.532, 0.62, 10.164], [7.493, 2.953, 5.952], [4.717, 2.972, 16.673], [8.74, 7.534, 10.745], [10.434, 8.925, 9.408], [9.108, 4.119, 14.473], [9.209, 6.753, 8.319], [0.376, 6.528, 6.5], [5.028, 0.92, 8.569], [10.341, 9.566, 12.104], [9.854, 1.72, 8.983], [5.696, 10.062, 8.069], [9.309, 6.097, 6.87], [1.32, 4.409, 7.481], [3.913, 2.8, 15.231], [7.547, 9.967, 20.739], [0.672, 8.639, 16.87], [2.293, 2.232, 22.505], [5.797, 3.603, 21.03], [5.691, 6.127, 18.739], [2.096, 6.154, 15.526], [4.049, 6.186, 22.132], [2.308, 8.637, 18.88], [2.296, 3.602, 21.032], [5.729, 9.811, 17.098], [9.296, 8.853, 21.032], [0.585, 0.746, 16.656], [5.799, 5.041, 22.556], [7.64, 1.894, 18.477], [0.654, 7.359, 18.44], [7.545, 7.441, 20.548], [0.549, 6.188, 22.132], [0.544, 7.44, 20.548], [9.296, 7.483, 22.506], [5.787, 8.641, 18.866], [2.363, 9.92, 17.082], [5.798, 10.291, 22.555], [1.896, 4.781, 16.988], [4.303, 1.46, 14.46], [7.227, 7.68, 14.209], [9.33, 0.724, 18.552], [2.294, 7.481, 22.508], [5.826, 3.308, 18.923], [2.296, 8.852, 21.034], [7.548, 6.188, 22.132], [4.041, 7.44, 20.549], [9.13, 9.265, 15.133], [0.547, 0.939, 22.13], [0.546, 9.966, 20.742], [0.487, 2.066, 18.396], [2.308, 3.38, 18.687], [2.623, 9.876, 14.97], [6.524, 5.025, 15.462], [0.543, 2.19, 20.546], [2.267, 6.105, 18.574], [8.916, 6.603, 15.583], [9.075, 4.749, 16.361], [7.398, 7.284, 18.496], [9.296, 10.291, 22.556], [4.04, 2.19, 20.546], [5.924, 4.621, 17.35], [0.548, 4.717, 20.743], [2.297, 10.29, 22.556], [4.082, 0.503, 16.917], [5.794, 2.233, 22.501], [10.596, 5.708, 17.461], [3.982, 7.157, 18.442], [2.299, 5.04, 22.557], [4.047, 0.939, 22.13], [9.294, 2.233, 22.502], [4.047, 4.716, 20.742], [5.794, 7.482, 22.504], [9.297, 3.604, 21.03], [4.711, 6.631, 14.432], [7.547, 0.939, 22.129], [4.046, 9.966, 20.742], [2.264, 0.851, 18.583], [7.508, 0.536, 16.697], [5.796, 8.854, 21.031], [4.078, 1.909, 18.41], [7.542, 2.192, 20.545], [0.249, 3.33, 16.715], [9.468, 9.866, 16.956], [9.298, 5.041, 22.556], [9.278, 8.357, 18.739], [7.548, 4.718, 20.74], [5.845, 0.78, 18.61], [9.13, 2.677, 12.203], [7.622, 1.789, 15.751], [8.089, 8.025, 15.485], [8.06, 9.805, 12.927], [7.346, 8.435, 16.842], [7.647, 3.036, 16.756], [5.687, 7.99, 13.92], [7.804, 5.484, 17.787], [3.426, 7.09, 11.073], [8.395, 6.632, 14.109], [4.021, 8.453, 16.936], [0.817, 8.255, 14.111], [5.29, 9.511, 14.711], [9.288, 3.239, 18.955], [0.872, 2.235, 15.586], [3.608, 6.352, 15.533]]}, "run_times": ["melt and quench of 2 cells with the learned potential PET-MAD, 64 runs (160 atoms): 2,404 to 5,234 s each on 4 vCPUs (AMD EPYC, Intel Xeon).", "r²SCAN relaxation, 128 runs (160 atoms): 104 to 851 s each on 16 vCPUs (AMD EPYC, Intel Xeon).", "HSE06 single point, 4 runs (160 atoms): 372 to 573 s each on 16 vCPUs (AMD EPYC, Intel Xeon)."]}